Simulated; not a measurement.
{"material": "amorphous SiO₂/largely crystalline HfO₂ with an oxide layer of 75% Li and 25% Al", "family": "dipole layers between amorphous silica and largely crystalline hafnia", "design": {"dopant": "Al", "codopant": "Li", "share": 75}, "added_cations_1e14_per_cm2": {"Al": 1.81, "Li": 5.44}, "method": "Learned potentials made this structure. NEP89 quenched the two films, and PET-MAD relaxed them, and then, with every mass set to 25 u, melted the middle of the stack at 5000 K, held it at 3200 K for 4.5 ps, cooled it to 1400 K in 9 ps and then to 100 K, and relaxed it. r²SCAN at 500 eV (PAW, Γ point, dipole correction) then relaxed it for up to 12 steps, towards 0.12 eV/Å. Atoms tagged 0 stayed where the potentials put them, and those tagged 2 moved as one body. The undoped stacks' and crystalline oxides' values were calculated beforehand in the DFT code, with the same PAW files. A threshold shift is the vacuum step of a blank, which is the same stack with a layer of HfO₂, less this stack's.", "check_against_measurements": "This method missed its check: for six elements, differences between mean shifts were 0.32 V off, where 0.25 was allowed and predicting no change gives 0.44. That supports a large change's direction, and not its size. The other quantities are unchecked. Measured with Al alone, in other stacks: +40 mV for each 10¹⁴/cm² (Suarez-Segovia et al., IEEE Electron Device Letters), and +0.12 V for 0.56 nm of its oxide (Zheng et al., IEEE Transactions on Electron Devices, 2022). No measured shift was compared for Li.", "limits": "There is no silicon channel, gate metal or fixed charge, and the layer was put at the interface by hand. The potentials have no explicit long-range electrostatics. PET-MAD's energies favour large dipoles more than r²SCAN's do, so it probably exaggerates differences between layers. The slab's free faces can set its gap. The melt's height is fixed by an assumed volume for each oxide, which the added thickness mostly repeats.", "note": "This is one small glass. Its step scatters from glass to glass by 0.6 to 1.2 V, depending on the layer, so only the mean of many is a prediction. A state's shares are as the DFT code divides it among the atoms, and another division would give other shares.", "zero_of_the_shifts": "The blank only adds HfO₂ to HfO₂, which should shift nothing, yet its vacuum step lies 0.26 ± 0.05 V from that of the stack with no layer, for an unknown cause. So the zero of these shifts is unsure by about that much, and those from the blank were mostly more negative than the measured ones.", "threshold_shift_of_all_cells_V": {"mean": -0.633, "standard_error": 0.081, "cells": 126, "mean_from_the_stack_with_no_layer": -0.372}, "r2SCAN": {"vacuum_step_hafnia_less_silica_eV": -0.145, "slab_gap_eV": 4.091, "highest_filled_state_shares": {"O": 0.96, "Si": 0.0, "Hf": 0.04, "Li": 0.0, "Al": 0.0}, "lowest_empty_state_shares": {"O": 0.51, "Si": 0.09, "Hf": 0.35, "Li": 0.04, "Al": 0.0}, "threshold_shift_V": -1.425, "largest_force_left_eV_per_angstrom": 0.099, "dopants": {"Al": {"effective_coordination_number": 3.98, "oxygen_bond_angstrom": 1.747, "share_of_its_oxygens_on_Si": 0.14, "share_of_its_oxygens_on_Hf": 0.71}, "Li": {"effective_coordination_number": 2.83, "oxygen_bond_angstrom": 1.953, "share_of_its_oxygens_on_Si": 0.56, "share_of_its_oxygens_on_Hf": 0.44}}, "Si_O_Si_bridges": 44, "oxygens_on_one_Si": 8, "O_O_bonds": 0}, "structure_from_the_learned_potentials": {"cell_angstrom": [10.5, 10.5, 28.0], "elements": "O Si Si O O Si Si O O Si O O O O O O Si Si O O O O O Si O O O O O Si O O Si Si Si O O O O O Si O Si O O Si O Si O O O O O O Si Si Si O Si O Si O O O O O Si Si Si O O O O O O O Hf O O Hf Hf O Hf O Hf O O Hf O O O Hf O O Hf O Hf O O Hf O O O O Hf O O O Hf Hf O O O Hf O Hf O Hf O O O Hf O Hf O Hf O O O Hf O O Hf O O Hf O Hf O O O Hf O O Li O O Li O Al Li Li Li Al O O Li O", "tags": "01110110100100100000110011110000010110001101001101000110001101001101100012212112121121211212222111121122221221122221211121122112121112212211212211111111111111", "positions_angstrom": [[3.617, 1.126, 7.574], [0.364, 0.536, 13.279], [8.172, 0.671, 11.929], [8.219, 1.079, 10.4], [2.63, 7.328, 5.747], [6.828, 5.449, 11.846], [2.893, 1.26, 11.659], [6.095, 4.151, 5.984], [6.867, 6.46, 13.096], [1.507, 3.139, 6.37], [9.418, 0.23, 6.201], [2.131, 8.141, 10.348], [2.141, 4.634, 6.131], [0.182, 6.115, 6.193], [5.978, 2.667, 10.284], [10.441, 2.784, 6.038], [6.279, 2.517, 6.175], [1.749, 6.162, 6.523], [7.219, 9.412, 7.053], [8.988, 1.961, 8.124], [3.179, 10.183, 11.769], [8.098, 9.557, 12.03], [2.459, 2.173, 5.473], [8.832, 9.543, 7.154], [6.234, 4.018, 12.385], [4.612, 8.173, 11.332], [9.733, 7.528, 11.157], [2.502, 7.728, 12.9], [9.32, 8.074, 6.758], [2.61, 7.685, 8.843], [4.846, 8.746, 6.514], [6.202, 2.205, 7.773], [6.778, 5.261, 6.975], [5.961, 6.659, 14.439], [9.443, 6.507, 7.129], [0.256, 1.435, 10.021], [6.806, 1.43, 12.482], [1.699, 2.822, 7.965], [9.465, 6.393, 8.761], [7.808, 2.2, 5.723], [9.43, 8.647, 12.326], [5.94, 6.079, 10.662], [3.26, 8.761, 6.291], [0.297, 5.167, 10.823], [5.09, 1.649, 5.458], [9.194, 1.832, 6.499], [2.858, 1.77, 10.128], [3.081, 8.594, 11.654], [9.324, 9.931, 8.652], [8.311, 5.295, 11.165], [3.969, 6.852, 9.157], [2.619, 8.9, 7.768], [6.53, 4.688, 8.474], [0.204, 9.675, 12.312], [5.779, 2.546, 11.857], [3.077, 2.262, 8.601], [6.088, 8.315, 7.42], [6.265, 6.781, 6.93], [9.561, 6.088, 10.373], [1.598, 1.465, 12.624], [3.602, 1.123, 5.943], [4.254, 2.054, 12.282], [8.343, 5.433, 6.63], [1.749, 6.509, 8.131], [3.264, 9.54, 15.215], [4.736, 5.608, 14.316], [5.746, 3.326, 8.852], [9.45, 0.944, 9.324], [5.196, 7.364, 10.07], [5.972, 8.356, 9.053], [3.092, 10.142, 5.44], [4.138, 3.494, 8.701], [9.448, 4.989, 14.315], [0.268, 7.969, 20.536], [0.316, 9.72, 22.491], [7.664, 3.12, 15.439], [1.682, 9.718, 21.016], [2.272, 8.008, 16.91], [0.678, 10.369, 14.72], [6.931, 2.712, 21.035], [6.856, 7.559, 17.724], [5.52, 0.966, 20.546], [6.511, 2.242, 16.851], [3.294, 2.872, 18.916], [9.523, 4.462, 22.127], [9.198, 7.945, 13.731], [8.375, 9.716, 22.556], [9.536, 3.648, 15.745], [4.98, 8.453, 17.361], [8.042, 4.461, 20.748], [6.964, 6.584, 15.715], [6.931, 6.212, 21.034], [3.118, 9.716, 22.55], [8.377, 6.216, 22.556], [1.682, 2.717, 21.013], [0.734, 6.974, 15.349], [1.172, 5.864, 17.065], [9.604, 5.363, 16.969], [5.128, 3.885, 16.702], [6.934, 9.714, 21.03], [7.22, 9.645, 15.963], [5.211, 0.663, 17.518], [5.561, 2.712, 22.507], [5.516, 4.461, 20.548], [1.681, 6.218, 21.016], [2.797, 7.969, 20.732], [7.212, 6.111, 18.932], [8.046, 7.964, 20.743], [9.521, 7.964, 22.126], [4.762, 4.221, 18.683], [4.548, 6.157, 18.492], [5.517, 7.957, 20.547], [8.376, 2.711, 22.56], [9.523, 0.965, 22.125], [5.562, 6.21, 22.507], [5.286, 9.869, 15.824], [0.266, 4.467, 20.535], [3.661, 0.969, 18.654], [5.655, 1.242, 15.122], [2.955, 5.753, 16.042], [0.318, 2.718, 22.492], [8.545, 10.046, 17.465], [2.383, 1.21, 16.943], [4.264, 4.466, 22.128], [5.561, 9.714, 22.497], [9.197, 6.809, 15.334], [7.26, 9.338, 18.797], [2.8, 0.966, 20.73], [6.398, 2.968, 18.782], [4.264, 7.965, 22.128], [1.849, 6.369, 18.874], [10.493, 9.963, 17.63], [1.52, 9.936, 16.484], [2.796, 4.47, 20.732], [0.317, 6.216, 22.493], [3.003, 7.538, 14.914], [0.27, 0.972, 20.534], [4.266, 0.964, 22.127], [8.304, 1.5, 17.344], [8.755, 7.902, 17.024], [8.048, 0.964, 20.74], [3.421, 7.767, 18.588], [3.119, 2.717, 22.543], [3.119, 6.219, 22.548], [4.14, 1.802, 14.252], [5.097, 8.047, 14.549], [3.137, 3.119, 14.94], [0.579, 3.231, 9.837], [0.319, 2.37, 14.972], [1.8, 2.597, 15.911], [8.799, 5.088, 18.884], [1.204, 6.746, 11.609], [9.816, 4.545, 12.532], [4.037, 4.486, 15.463], [1.111, 3.876, 16.891], [2.664, 9.744, 18.856], [7.333, 1.666, 14.306], [9.336, 1.207, 12.982]]}, "structure_after_r2SCAN": {"cell_angstrom": [10.5, 10.5, 28.0], "elements": "O Si Si O O Si Si O O Si O O O O O O Si Si O O O O O Si O O O O O Si O O Si Si Si O O O O O Si O Si O O Si O Si O O O O O O Si Si Si O Si O Si O O O O O Si Si Si O O O O O O O Hf O O Hf Hf O Hf O Hf O O Hf O O O Hf O O Hf O Hf O O Hf O O O O Hf O O O Hf Hf O O O Hf O Hf O Hf O O O Hf O Hf O Hf O O O Hf O O Hf O O Hf O Hf O O O Hf O O Li O O Li O Al Li Li Li Al O O Li O", "tags": "01110110100100100000110011110000010110001101001101000110001101001101100012212112121121211212222111121122221221122221211121122112121112212211212211111111111111", "positions_angstrom": [[3.617, 1.126, 7.574], [0.384, 0.593, 13.214], [8.19, 0.728, 11.887], [8.238, 1.153, 10.365], [2.63, 7.328, 5.747], [6.859, 5.514, 11.84], [2.928, 1.318, 11.656], [6.095, 4.151, 5.984], [6.94, 6.617, 13.008], [1.507, 3.139, 6.37], [9.418, 0.23, 6.201], [2.136, 8.189, 10.324], [2.141, 4.634, 6.131], [0.182, 6.115, 6.193], [5.991, 2.703, 10.29], [10.441, 2.784, 6.038], [6.279, 2.517, 6.175], [1.749, 6.162, 6.523], [7.219, 9.412, 7.053], [8.988, 1.961, 8.124], [3.229, 10.249, 11.718], [8.132, 9.615, 11.936], [2.459, 2.173, 5.473], [8.832, 9.543, 7.154], [6.276, 4.081, 12.389], [4.607, 8.198, 11.314], [9.778, 7.571, 11.12], [2.482, 7.849, 12.867], [9.32, 8.074, 6.758], [2.61, 7.685, 8.843], [4.846, 8.746, 6.514], [6.202, 2.205, 7.773], [6.778, 5.261, 6.975], [6.008, 6.902, 14.328], [9.443, 6.507, 7.129], [0.284, 1.431, 9.993], [6.834, 1.479, 12.445], [1.699, 2.822, 7.965], [9.465, 6.393, 8.761], [7.808, 2.2, 5.723], [9.468, 8.722, 12.251], [5.926, 6.08, 10.653], [3.26, 8.761, 6.291], [0.328, 5.195, 10.84], [5.09, 1.649, 5.458], [9.194, 1.832, 6.499], [2.859, 1.806, 10.125], [3.087, 8.666, 11.613], [9.324, 9.931, 8.652], [8.326, 5.341, 11.141], [3.969, 6.852, 9.157], [2.619, 8.9, 7.768], [6.53, 4.688, 8.474], [0.244, 9.748, 12.243], [5.807, 2.612, 11.867], [3.077, 2.262, 8.601], [6.088, 8.315, 7.42], [6.265, 6.781, 6.93], [9.589, 6.111, 10.377], [1.624, 1.536, 12.597], [3.602, 1.123, 5.943], [4.271, 2.135, 12.265], [8.343, 5.433, 6.63], [1.749, 6.509, 8.131], [3.326, 9.857, 15.081], [4.793, 5.851, 14.148], [5.746, 3.326, 8.852], [9.469, 0.949, 9.313], [5.193, 7.369, 10.072], [5.972, 8.356, 9.053], [3.092, 10.142, 5.44], [4.138, 3.494, 8.701], [9.556, 5.179, 14.33], [0.346, 8.355, 20.364], [0.395, 10.106, 22.319], [7.695, 3.455, 15.224], [1.76, 10.105, 20.844], [2.353, 8.323, 16.808], [0.676, 10.527, 14.688], [7.009, 3.098, 20.862], [6.863, 7.9, 17.583], [5.598, 1.353, 20.374], [6.593, 2.589, 16.653], [3.533, 3.286, 18.725], [9.601, 4.849, 21.954], [9.233, 8.072, 13.666], [8.453, 10.102, 22.384], [9.568, 3.833, 15.779], [5.038, 8.896, 17.228], [8.121, 4.848, 20.576], [6.989, 6.847, 15.623], [7.009, 6.599, 20.862], [3.196, 10.103, 22.378], [8.455, 6.602, 22.384], [1.76, 3.104, 20.841], [0.783, 7.223, 15.314], [1.255, 6.123, 16.99], [9.671, 5.619, 16.949], [5.216, 4.194, 16.494], [7.012, 10.1, 20.858], [7.286, 9.944, 15.771], [5.318, 1.032, 17.35], [5.639, 3.098, 22.335], [5.594, 4.848, 20.376], [1.759, 6.605, 20.844], [2.875, 8.355, 20.56], [7.284, 6.458, 18.781], [8.124, 8.35, 20.571], [9.599, 8.351, 21.954], [4.972, 4.652, 18.46], [4.774, 6.606, 18.2], [5.595, 8.344, 20.375], [8.454, 3.098, 22.388], [9.601, 1.352, 21.953], [5.64, 6.597, 22.335], [5.356, 10.196, 15.656], [0.344, 4.854, 20.362], [3.803, 1.365, 18.51], [5.71, 1.572, 14.957], [3.036, 6.038, 15.945], [0.396, 3.104, 22.32], [8.626, 10.352, 17.269], [2.484, 1.551, 16.822], [4.342, 4.852, 21.956], [5.639, 10.101, 22.325], [9.256, 7.003, 15.304], [7.332, 9.727, 18.618], [2.878, 1.352, 20.558], [6.58, 3.384, 18.574], [4.343, 8.351, 21.956], [2.04, 6.683, 18.739], [10.566, 10.282, 17.544], [1.628, 10.249, 16.459], [2.874, 4.857, 20.56], [0.395, 6.602, 22.32], [3.05, 7.833, 14.852], [0.349, 1.358, 20.362], [4.344, 1.351, 21.955], [8.452, 1.847, 17.04], [8.788, 8.216, 16.902], [8.126, 1.351, 20.568], [3.536, 8.14, 18.461], [3.197, 3.104, 22.371], [3.197, 6.605, 22.375], [4.118, 2.053, 14.214], [5.149, 8.296, 14.432], [3.138, 3.435, 14.78], [0.606, 3.248, 9.935], [0.347, 2.609, 14.939], [1.848, 2.896, 15.8], [8.837, 5.41, 18.744], [1.223, 6.771, 11.681], [9.913, 4.598, 12.612], [4.076, 4.771, 15.298], [1.203, 4.148, 16.826], [2.779, 10.121, 18.663], [7.473, 1.891, 14.206], [9.361, 1.272, 12.928]]}, "run_times": ["melt and quench of 2 cells with the learned potential PET-MAD, 64 runs (158 atoms): 1,994 to 8,509 s each on 4 vCPUs (AMD EPYC, Intel Xeon).", "r²SCAN relaxation, 126 runs (158 atoms): 89 to 1,089 s each on 16 vCPUs (AMD EPYC, Intel Xeon).", "HSE06 single point, 4 runs (158 atoms): 384 to 628 s each on 16 vCPUs (AMD EPYC, Intel Xeon)."]}